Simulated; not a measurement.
{"material": "amorphous SiO₂/largely crystalline HfO₂ with an oxide layer of 50% Mg and 50% Sc, at 10.9×10¹⁴ cations/cm²", "family": "thinner and thicker dipole layers between amorphous silica and largely crystalline hafnia", "design": {"dopant": "Sc", "codopant": "Mg", "share": 50, "cations": 12}, "added_cations_1e14_per_cm2": {"Mg": 5.44, "Sc": 5.44}, "method": "Learned potentials made this structure. NEP89 quenched the two films, and PET-MAD relaxed them, and then, with every mass set to 25 u, melted the middle of the stack at 5000 K, held it at 3200 K for 4.5 ps, cooled it to 1400 K in 9 ps and then to 100 K, and relaxed it. r²SCAN at 500 eV (PAW, Γ point, dipole correction) then relaxed it for up to 12 steps, towards 0.12 eV/Å. Atoms tagged 0 stayed where the potentials put them, and those tagged 2 moved as one body. The undoped stacks' and crystalline oxides' values were calculated beforehand in the DFT code, with the same PAW files. A threshold shift is the vacuum step of a blank, which is the same stack with a layer of HfO₂, less this stack's. The blank's layer has as many cations as this one. What HSE06 adds to the blank is taken from a blank with eight. No cell was tested for whether bonds still join the silica to the hafnia.", "check_against_measurements": "At this dose the method failed its check. With La, Al and Y, mean shifts from the blank were 0.37 V off, where predicting no shift gives 0.29, though the three came out in the measured order. From the stack with no layer, which wasn't the check's zero, they were 0.20 V off. The measured values were interpolated or scaled from other doses, and the other elements and quantities are unchecked at this one. Measured with Mg alone, in other stacks: −0.2 V (Ritzenthaler et al., ICICDT 2015) and −0.5 V (Sato et al., VLSI Symposium 2008), both at unknown doses. Measured with Sc alone, in other stacks: −0.05 V for a whole film of its oxide, with fixed charge taken out (Adachi et al., ECS Transactions 11(4), 157, 2007).", "limits": "There is no silicon channel, gate metal or fixed charge, and the layer was put at the interface by hand. The potentials have no explicit long-range electrostatics. PET-MAD's energies favour large dipoles more than r²SCAN's do, so it probably exaggerates differences between layers. The slab's free faces can set its gap. The melt's height is fixed by an assumed volume for each oxide, which the added thickness mostly repeats.", "note": "This is one small glass. Its step scatters from glass to glass by 0.6 to 1.2 V, depending on the layer, so only the mean of many is a prediction. A state's shares are as the DFT code divides it among the atoms, and another division would give other shares.", "zero_of_the_shifts": "The blank only adds HfO₂ to HfO₂, which should shift nothing, yet its vacuum step lies 0.41 ± 0.05 V from that of the stack with no layer, for an unknown cause. So the zero of these shifts is unsure by about that much, and those from the blank were mostly more negative than the measured ones.", "threshold_shift_of_all_cells_V": {"mean": -0.558, "standard_error": 0.078, "cells": 127, "mean_from_the_stack_with_no_layer": -0.146}, "r2SCAN": {"vacuum_step_hafnia_less_silica_eV": -1.731, "slab_gap_eV": 3.277, "highest_filled_state_shares": {"Si": 0.04, "O": 0.95, "Hf": 0.0, "Mg": 0.01, "Sc": 0.0}, "lowest_empty_state_shares": {"Si": 0.0, "O": 0.39, "Hf": 0.61, "Mg": 0.0, "Sc": 0.0}, "threshold_shift_V": 1.089, "largest_force_left_eV_per_angstrom": 0.218, "dopants": {"Mg": {"effective_coordination_number": 3.98, "oxygen_bond_angstrom": 2.03, "share_of_its_oxygens_on_Si": 0.54, "share_of_its_oxygens_on_Hf": 0.5}, "Sc": {"effective_coordination_number": 5.21, "oxygen_bond_angstrom": 2.108, "share_of_its_oxygens_on_Si": 0.36, "share_of_its_oxygens_on_Hf": 0.68}}, "Si_O_Si_bridges": 41, "oxygens_on_one_Si": 14, "O_O_bonds": 0}, "structure_from_the_learned_potentials": {"cell_angstrom": [10.5, 10.5, 30.0], "elements": "Si Si O O Si O Si O Si Si O O O O O O Si O O Si O O Si O O O O O Si O O O O Si O O Si Si O O Si O Si Si O O Si Si O O O O O O Si O O O O O O O Si O O Si O Si Si O O Si O O O O O O Hf O Hf O O O Hf O O O O O O O Hf O O Hf O O O Hf O Hf Hf Hf Hf O Hf O Hf Hf O Hf O O O O O Hf O O Hf Hf O O Hf Hf O O O O O O O O O Hf Hf O O O Hf O Hf Hf Mg Mg O O O Sc O O Sc O Mg Mg Sc Mg O Sc O O O Sc O O Sc Mg O O O", "tags": "010100001110000111011110010011111110011000011100010101100011100111101110222111122111211111221222111121221221211221212112212121111211122211211112111111111111111111111111111", "positions_angstrom": [[4.026, 0.804, 6.374], [6.715, 2.196, 12.723], [7.85, 9.579, 5.528], [7.908, 6.265, 10.196], [6.425, 9.243, 6.286], [7.815, 1.216, 8.742], [9.622, 6.257, 6.203], [5.628, 2.714, 9.022], [4.124, 3.395, 13.484], [9.526, 2.475, 13.845], [9.238, 5.175, 12.069], [0.784, 2.546, 5.683], [5.471, 4.987, 5.734], [0.204, 5.222, 5.503], [9.85, 6.064, 7.822], [5.969, 7.849, 10.124], [7.025, 2.23, 9.74], [1.716, 9.79, 9.678], [6.724, 6.075, 7.795], [6.429, 6.471, 9.39], [10.113, 4.539, 9.832], [5.468, 5.299, 9.921], [0.24, 4.882, 12.652], [9.876, 7.841, 5.856], [8.093, 5.905, 5.694], [2.775, 8.142, 14.322], [2.8, 4.302, 5.622], [1.184, 4.244, 7.696], [8.712, 4.867, 10.553], [4.243, 0.667, 10.854], [0.812, 7.799, 11.165], [2.14, 1.769, 9.821], [3.731, 3.528, 10.439], [4.717, 4.017, 9.301], [7.804, 3.626, 10.126], [3.598, 0.368, 7.908], [8.024, 10.09, 8.652], [1.905, 6.612, 10.847], [3.676, 4.949, 13.83], [4.524, 2.376, 6.218], [1.084, 0.961, 5.986], [5.212, 10.276, 5.902], [9.383, 9.387, 6.098], [9.563, 9.789, 13.33], [6.407, 1.057, 13.799], [0.521, 5.658, 14.027], [1.238, 4.073, 6.084], [2.177, 0.593, 8.696], [4.113, 4.438, 7.875], [2.494, 9.612, 12.125], [6.049, 7.687, 5.887], [1.652, 6.21, 9.295], [2.629, 0.649, 5.506], [8.317, 9.54, 10.081], [3.366, 1.999, 10.949], [6.734, 9.429, 7.888], [9.28, 9.691, 7.703], [1.032, 0.646, 7.574], [6.851, 1.585, 11.222], [0.246, 3.27, 13.082], [3.356, 7.132, 11.284], [10.432, 10.447, 5.405], [4.257, 4.004, 6.318], [9.537, 0.835, 14.06], [1.457, 5.282, 11.683], [1.182, 9.384, 11.175], [10.442, 10.073, 11.971], [0.467, 5.274, 8.716], [3.315, 9.502, 13.534], [8.056, 9.194, 12.995], [9.723, 3.014, 15.389], [6.55, 6.152, 6.201], [5.43, 9.696, 23.783], [7.896, 8.277, 22.44], [2.881, 9.819, 23.896], [10.189, 4.06, 18.506], [2.041, 2.911, 16.255], [0.181, 1.017, 21.862], [3.35, 1.323, 16.13], [10.404, 9.847, 23.939], [9.732, 1.273, 23.586], [5.089, 8.278, 18.029], [0.114, 8.098, 21.86], [9.957, 6.577, 19.272], [9.499, 4.61, 23.454], [2.368, 6.5, 16.301], [0.06, 5.595, 16.509], [7.867, 6.429, 20.646], [2.04, 6.213, 20.184], [0.08, 4.738, 21.739], [2.992, 6.477, 23.824], [7.92, 4.425, 22.27], [3.603, 1.238, 19.974], [0.496, 2.936, 23.733], [8.365, 6.302, 23.914], [6.652, 9.881, 22.213], [7.846, 10.008, 20.532], [10.25, 1.026, 17.903], [5.145, 1.356, 17.248], [1.222, 6.371, 18.18], [5.46, 1.22, 21.978], [4.022, 8.344, 19.79], [4.135, 8.159, 23.335], [1.825, 2.932, 22.207], [6.186, 9.981, 17.637], [2.648, 8.186, 21.92], [1.537, 9.882, 22.29], [8.881, 2.668, 20.47], [4.187, 0.973, 23.587], [9.088, 0.882, 19.707], [2.183, 2.908, 20.23], [9.557, 7.952, 23.491], [0.305, 6.362, 23.795], [5.236, 5.003, 21.762], [2.726, 4.724, 21.98], [5.231, 9.529, 15.89], [5.713, 1.663, 24.595], [3.625, 4.789, 19.947], [4.713, 6.383, 19.493], [8.583, 2.882, 24.295], [6.861, 6.251, 22.397], [9.066, 4.665, 20.132], [7.971, 0.792, 22.865], [5.243, 4.449, 17.399], [4.255, 4.86, 23.489], [8.819, 4.628, 16.991], [7.556, 1.078, 18.352], [2.358, 9.968, 20.175], [4.781, 2.938, 19.658], [3.411, 2.937, 23.658], [0.254, 8.238, 17.114], [2.594, 4.732, 18.182], [5.254, 8.328, 21.568], [5.484, 6.689, 23.771], [2.665, 1.068, 22.066], [1.619, 6.386, 22.226], [6.218, 2.902, 18.112], [4.924, 10.238, 19.495], [5.943, 4.215, 24.275], [2.482, 8.083, 18.414], [1.317, 9.865, 18.218], [7.565, 4.539, 18.7], [8.804, 8.149, 19.98], [6.772, 2.73, 23.356], [0.866, 4.152, 15.324], [3.838, 6.772, 13.163], [3.125, 2.49, 12.536], [4.925, 6.564, 16.023], [10.223, 9.588, 19.586], [6.438, 9.752, 14.301], [7.678, 8.465, 18.371], [2.552, 1.24, 18.27], [3.67, 8.166, 16.436], [2.472, 9.943, 16.555], [8.775, 8.204, 16.721], [7.694, 8.245, 11.186], [8.762, 1.28, 16.512], [4.427, 9.137, 10.937], [8.149, 2.876, 13.136], [6.059, 6.379, 17.667], [10.208, 8.763, 14.387], [7.87, 6.346, 16.612], [7.631, 2.978, 16.611], [3.779, 4.877, 16.094], [7.798, 9.987, 16.121], [4.82, 8.932, 13.021], [0.85, 7.334, 15.208], [1.426, 2.978, 18.222], [3.322, 0.371, 14.324], [5.604, 3.378, 12.77], [4.269, 2.877, 15.024]]}, "structure_after_r2SCAN": {"cell_angstrom": [10.5, 10.5, 30.0], "elements": "Si Si O O Si O Si O Si Si O O O O O O Si O O Si O O Si O O O O O Si O O O O Si O O Si Si O O Si O Si Si O O Si Si O O O O O O Si O O O O O O O Si O O Si O Si Si O O Si O O O O O O Hf O Hf O O O Hf O O O O O O O Hf O O Hf O O O Hf O Hf Hf Hf Hf O Hf O Hf Hf O Hf O O O O O Hf O O Hf Hf O O Hf Hf O O O O O O O O O Hf Hf O O O Hf O Hf Hf Mg Mg O O O Sc O O Sc O Mg Mg Sc Mg O Sc O O O Sc O O Sc Mg O O O", "tags": "010100001110000111011110010011111110011000011100010101100011100111101110222111122111211111221222111121221221211221212112212121111211122211211112111111111111111111111111111", "positions_angstrom": [[4.026, 0.804, 6.374], [6.663, 1.968, 12.746], [7.85, 9.579, 5.528], [7.895, 6.216, 10.179], [6.425, 9.243, 6.286], [7.815, 1.216, 8.742], [9.622, 6.257, 6.203], [5.628, 2.714, 9.022], [3.975, 2.856, 13.571], [9.431, 2.274, 13.815], [9.147, 5.113, 12.093], [0.784, 2.546, 5.683], [5.471, 4.987, 5.734], [0.204, 5.222, 5.503], [9.85, 6.064, 7.822], [5.975, 7.821, 10.05], [7.006, 2.198, 9.746], [1.775, 9.742, 9.605], [6.724, 6.075, 7.795], [6.413, 6.424, 9.372], [10.115, 4.56, 9.854], [5.471, 5.253, 9.932], [0.108, 4.843, 12.754], [9.876, 7.841, 5.856], [8.093, 5.905, 5.694], [2.998, 7.644, 14.097], [2.8, 4.302, 5.622], [1.184, 4.244, 7.696], [8.693, 4.823, 10.553], [4.28, 0.628, 10.673], [0.831, 7.711, 11.088], [2.095, 1.757, 9.812], [3.738, 3.468, 10.493], [4.692, 3.99, 9.316], [7.81, 3.569, 10.144], [3.598, 0.368, 7.908], [8.024, 10.09, 8.652], [1.885, 6.481, 10.855], [3.297, 4.301, 13.977], [4.524, 2.376, 6.218], [1.084, 0.961, 5.986], [5.212, 10.276, 5.902], [9.383, 9.387, 6.098], [9.677, 9.641, 13.148], [6.492, 0.747, 13.762], [0.36, 5.593, 14.139], [1.238, 4.073, 6.084], [2.177, 0.593, 8.696], [4.113, 4.438, 7.875], [2.659, 9.323, 11.966], [6.049, 7.687, 5.887], [1.693, 6.117, 9.302], [2.629, 0.649, 5.506], [8.283, 9.534, 10.086], [3.355, 1.901, 10.886], [6.734, 9.429, 7.888], [9.28, 9.691, 7.703], [1.032, 0.646, 7.574], [6.813, 1.504, 11.202], [0.141, 3.206, 13.16], [3.367, 6.779, 11.309], [10.432, 10.447, 5.405], [4.257, 4.004, 6.318], [9.497, 0.636, 13.907], [1.377, 5.237, 11.82], [1.286, 9.274, 11.078], [10.57, 10.036, 11.833], [0.467, 5.274, 8.716], [3.489, 9.053, 13.354], [8.201, 8.956, 12.888], [9.633, 2.643, 15.384], [6.55, 6.152, 6.201], [5.297, 8.953, 23.614], [7.763, 7.534, 22.272], [2.748, 9.077, 23.728], [9.942, 3.129, 18.492], [1.872, 2.224, 16.112], [0.039, 0.274, 21.682], [3.212, 0.687, 16.042], [10.27, 9.105, 23.771], [9.599, 0.53, 23.418], [5.057, 7.592, 17.918], [-0.036, 7.335, 21.682], [9.841, 5.846, 19.091], [9.366, 3.868, 23.285], [2.284, 5.976, 16.142], [0.058, 4.75, 16.631], [7.73, 5.7, 20.485], [1.932, 5.486, 20.023], [-0.055, 3.99, 21.577], [2.859, 5.734, 23.655], [7.787, 3.682, 22.101], [3.496, 0.509, 19.833], [0.363, 2.193, 23.564], [8.232, 5.56, 23.746], [6.519, 9.138, 22.045], [7.742, 9.268, 20.378], [10.185, 0.333, 17.803], [5.036, 0.631, 17.151], [1.148, 5.746, 18.025], [5.327, 0.478, 21.809], [3.924, 7.64, 19.638], [4.002, 7.417, 23.166], [1.692, 2.189, 22.039], [6.157, 9.29, 17.512], [2.515, 7.444, 21.752], [1.404, 9.14, 22.121], [8.622, 1.878, 20.461], [4.054, 0.23, 23.419], [8.986, 0.153, 19.6], [2.047, 2.169, 20.052], [9.424, 7.209, 23.323], [0.172, 5.62, 23.627], [5.107, 4.245, 21.596], [2.592, 3.982, 21.811], [5.287, 8.842, 15.73], [5.58, 0.921, 24.426], [3.526, 4.055, 19.77], [4.587, 5.684, 19.367], [8.45, 2.14, 24.127], [6.728, 5.509, 22.228], [8.874, 3.851, 20.035], [7.838, 0.05, 22.697], [5.085, 3.744, 17.438], [4.122, 4.118, 23.32], [8.771, 3.918, 16.913], [7.484, 0.379, 18.228], [2.242, 9.264, 20.046], [4.652, 2.195, 19.559], [3.278, 2.194, 23.489], [0.118, 7.613, 16.959], [2.472, 4.054, 18.009], [5.131, 7.577, 21.421], [5.351, 5.946, 23.602], [2.532, 0.326, 21.897], [1.486, 5.644, 22.057], [6.119, 2.18, 18.001], [4.832, 9.528, 19.385], [5.81, 3.473, 24.106], [2.413, 7.442, 18.281], [1.206, 9.193, 18.088], [7.4, 3.834, 18.597], [8.735, 7.397, 19.843], [6.639, 1.987, 23.187], [0.886, 3.744, 15.191], [3.398, 5.977, 13.053], [3.014, 2.103, 12.493], [4.885, 5.829, 16.01], [10.143, 8.855, 19.453], [6.528, 9.394, 14.173], [7.613, 7.766, 18.228], [2.452, 0.483, 18.096], [3.763, 7.491, 16.285], [2.265, 9.156, 16.311], [8.658, 7.454, 16.603], [7.729, 8.134, 11.106], [8.722, 0.66, 16.395], [4.629, 9.193, 10.807], [8.058, 2.738, 13.146], [6.029, 5.632, 17.641], [10.474, 8.69, 14.153], [7.807, 5.62, 16.527], [7.503, 2.274, 16.502], [3.64, 4.251, 16.142], [7.812, 9.374, 15.986], [5.028, 8.828, 12.812], [1.034, 7.359, 15.122], [1.234, 2.263, 18.06], [3.332, -0.15, 14.252], [5.453, 3.046, 12.889], [4.201, 2.279, 15.07]]}, "run_times": ["melt and quench of 2 cells with the learned potential PET-MAD, 64 runs (171 atoms): 2,186 to 6,576 s each on 4 vCPUs (AMD EPYC, Intel Xeon).", "r²SCAN relaxation, 127 runs (171 atoms): 106 to 808 s each on 16 vCPUs (AMD EPYC, Intel Xeon).", "HSE06 single point, 4 runs (171 atoms): 643 to 748 s each on 16 vCPUs (AMD EPYC)."]}